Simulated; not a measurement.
{"formula": "PbI2", "space_group": "R-3m", "property": "Bader charges", "method": {"name": "r²SCAN+rVV10, with Bader's analysis of the density", "program": "our DFT code", "known_error": "In our tests on over 100 crystals, our DFT code's and VASP's mean charges of an element differed by 0.01 e in the median, and by about 0.3 e at most, in perchlorates, where our DFT code's match a calculation with all the electrons."}, "notes": ["A Bader charge is not an oxidation state: in a salt it's usually smaller, and in an alloy it also counts how the atoms share the space.", "Our own script averages the atoms' charges, and gives any maximum of the density on a bond between two like atoms of a non-metal or metalloid to those atoms.", "The values leave out spin–orbit coupling.", "The remaining notes are on the crystal's structure and ground state.", "Without spin–orbit coupling, the gap in r²SCAN+rVV10 of a halide of Tl or Pb is typically about 10% too narrow.", "With spin–orbit coupling a gap in r²SCAN+rVV10 is usually too narrow, so it needn't be nearer the real one than the gap without."], "values": {"mean_charges_e": {"Pb": 1.0, "I": -0.5}, "mean_basin_volumes_Å3": {"Pb": 26.8, "I": 49.7}}, "structure": {"cell": {"a": 4.56, "c": 42.418}, "sites": [["Pb", "3a", 0, 0, 0], ["Pb", "3b", 0, 0, 0.5], ["I", "6c", 0, 0, 0.1223], ["I", "6c", 0, 0, 0.289]], "relaxed_in": "r²SCAN+rVV10", "starting_structure": "a measured one from the Crystallography Open Database"}, "ground_state": {"method": "r²SCAN+rVV10", "program": "our DFT code", "energy_above_hull_meV_per_atom": 0, "magnetic_order": "none"}, "run_times": {"this_property": ["Our DFT code, r²SCAN+rVV10 single point with Bader charges (6 atoms, 169 k-points): 24 s on 4 vCPUs (Intel Xeon)."]}}